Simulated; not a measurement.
{"formula": "V2RhPt", "space_group": "P4/mmm", "property": "relaxed structure and formation energy", "method": {"name": "r²SCAN", "program": "dft", "known_error": "On magnetic metals in our tests, it missed measured formation enthalpies by 0.08 eV per atom and volumes by 2% on average. Its competing phases and elements may have used any of our builds. Put on one zero, their energies agreed within 0.13 meV per atom in nine of ten, but about one magnetic run in fifty ended in another state."}, "notes": ["A learned potential took the relaxation's first steps, and DFT finished it. No distortion of lower symmetry was looked for, except any that an order of spins or orbitals brings, so the crystal may be unstable against one.", "The values with spin–orbit coupling rest on a further run, with no atom moved and the spins started along c. All the others leave it out.", "The hull is built from a list of measured and predicted phases of these elements, in the same method. Most of those were relaxed by a learned potential and then loosely by DFT, which in a few left the potential's cell as it was.", "In our tests the cohesive energies of 22 transition metals missed by 0.4 eV per atom on average, and a compound carries its elements' errors in proportion.", "The states at the Fermi level are averaged over about 0.1 eV.", "The formation energy is relative to bcc V, fcc Rh and fcc Pt.", "Our list of phases has no other structure of this formula, so none was compared.", "r²SCAN can give a metal moments that are too large, or that the real one lacks, and can choose the wrong order."], "structure": {"cell": {"a": 3.837, "c": 3.756}, "sites": [["V", "2e", 0, 0.5, 0.5], ["Rh", "1a", 0, 0, 0], ["Pt", "1c", 0.5, 0.5, 0]], "relaxed_in": "r²SCAN", "before_relaxation": {"source": "a calculated one from the Alexandria database", "space_group": "P4/mmm", "cell": {"a": 3.841, "c": 3.796}, "sites": [["V", "2e", 0, 0.5, 0.5], ["Rh", "1a", 0, 0, 0], ["Pt", "1c", 0.5, 0.5, 0]]}}, "values": {"formation_energy_eV_per_atom": -0.544, "energy_above_hull_meV_per_atom": 16, "cohesive_energy_eV_per_atom": 5.66, "band_gap_eV": 0.0, "states_at_fermi_level_per_eV_per_atom": 0.76, "unenhanced_sommerfeld_coefficient_mJ_per_K2_per_mol_of_atoms": 1.8, "density_g_per_cm3": 12.01, "volume_Å3_per_atom": 13.82, "magnetic_order": "antiferromagnetic", "kind_of_order_is_decided_in_this_method": true, "net_moment_μB_per_formula_unit": 0.0, "formation_energy_with_spin_orbit_eV_per_atom": -0.545, "band_gap_with_spin_orbit_eV": 0.0, "states_at_fermi_level_with_spin_orbit_per_eV_per_atom": 0.77, "dimensions_of_bonding": 3, "is_polar": false, "nearest_neighbours_Å": {"V–Pt": 2.68, "V–Rh": 2.68}, "neighbours": {"V": "4 Rh at 2.68 Å, 4 Pt at 2.68 Å and 4 V at 2.71 Å [cuboctahedron]", "Rh": "8 V at 2.68 Å and 4 Pt at 2.71 Å [cuboctahedron]", "Pt": "8 V at 2.68 Å and 4 Rh at 2.71 Å [cuboctahedron]"}, "shortest_distances_of_other_pairs_Å": {"Rh–Rh": 3.76, "Pt–Pt": 3.76}, "lowest_mixture_of_other_formulas": [{"formula": "VPt", "space_group": "Pmma", "share_of_atoms": 0.5, "formation_energy_eV_per_atom": -0.678, "structure_is_from": "the Materials Project"}, {"formula": "VRh", "space_group": "Cmmm", "share_of_atoms": 0.5, "formation_energy_eV_per_atom": -0.442, "structure_is_from": "the Materials Project"}], "energy_above_that_mixture_meV_per_atom": 16}, "notes_on_the_results": {"notes": ["The relaxed crystal is itself among the listed phases, one from Alexandria."]}, "run_times": {"relaxation_and_ground_state": ["The learned potential PET-OMat, first guess at the structure, which DFT may not use (4 atoms): 10 s on 4 vCPUs (Intel Xeon).", "r²SCAN single point, 10 runs: from 5 s (4 atoms, 150 k-points, spin-polarised) to 26 s (8 atoms, 432 k-points, spin-polarised, light settings) on 4 vCPUs (AMD EPYC), summing to 2.3 min.", "r²SCAN relaxation, 2 runs (4 atoms, 686 k-points, 5 steps): 10 to 11 s each on 4 vCPUs (AMD EPYC).", "r²SCAN relaxation, 3 runs (4 atoms, 5 steps): from 9 s (3,920 k-points) to 25 s (3,744 k-points, spin-polarised) on 16 vCPUs (AMD EPYC), summing to 43 s.", "r²SCAN single point with band energies (4 atoms, 3,744 k-points, bands at 559 k-points, spin-polarised): 16 s on 16 vCPUs (AMD EPYC).", "r²SCAN single point with density of states (4 atoms, 2,662 k-points, spin-polarised): 17 s on 16 vCPUs (AMD EPYC).", "r²SCAN+SOC single point with density of states (4 atoms, 2,662 k-points): 26 s on 16 vCPUs (AMD EPYC).", "Together these used 38 vCPU-minutes."]}}